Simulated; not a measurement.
{"formula": "FeRhIr2", "space_group": "I-4m2", "property": "magnetic moments under pressure", "method": {"name": "r²SCAN, from cells of slightly less and more volume with the shape and atoms relaxed, at 0 K", "program": "dft", "known_error": "In our tests of r²SCAN on three strongly magnetic metals, the net moment's fall with pressure was within 12% of the measured one in two of them, but three times too small in YFe₂, and in 29 crystals whose d ln m/d ln V was 1 or more, another meta-GGA found no magnetic order in half, and typically differed by a factor of two in the rest."}, "notes": ["The values leave out spin–orbit coupling.", "The remaining notes are on the crystal's structure and ground state.", "r²SCAN puts the magnetic metals Cr, Fe and Co too low in energy beside many of their compounds, so one that has been made can seem unstable, most of all where that element is among its competing phases.", "r²SCAN can give a metal moments that are too large, or that the real one lacks, and can choose the wrong order."], "caution": "The crystal's structure or ground state is in some doubt; see the notes after the results.", "values": {"log_moment_slope_with_log_volume": 0.72, "hydrostatic_bulk_modulus_GPa": 288}, "structure": {"cell": {"a": 3.797, "c": 7.572}, "sites": [["Fe", "2a", 0, 0, 0], ["Rh", "2c", 0, 0.5, 0.25], ["Ir", "2b", 0, 0, 0.5], ["Ir", "2d", 0, 0.5, 0.75]], "relaxed_in": "r²SCAN", "starting_structure": "a calculated one from the Alexandria database"}, "ground_state": {"method": "r²SCAN", "program": "dft", "energy_above_hull_meV_per_atom": 13, "magnetic_order": "antiferromagnetic"}, "notes_on_the_results": {"notes": ["With 2% less and more volume (steps of 0.02 in ln V), and the shape and atoms relaxed, in the same magnetic order, the pressure changes by +6.05 and −5.49 GPa, which is a bulk modulus of 288 GPa. Each 1% of volume changes a by 0.34% and c by 0.31%.", "The integral of the spin density's size, which is 0.98 μB per atom, changes by −1.47% when squeezed and by +1.40% when stretched, so d ln m/d ln V is 0.72.", "The remaining notes are on the crystal's structure and ground state.", "A non-collinear magnetic order, of which none was calculated, is likely to be lower.", "In its magnetic order, a distortion shifts atoms by up to 0.01 Å, which is averaged out in the structure that is given."]}, "run_times": {"this_property": ["r²SCAN relaxation in a fixed cell, 7 runs (16 atoms, 432 k-points, spin-polarised): from 51 s (2 steps) to 88 s (4 steps) on 16 vCPUs (AMD EPYC), summing to 7.7 min."]}}